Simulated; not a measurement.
{"molecule": "SnCl3(OMe)", "what": "The cross section and rate for the ionisation of trichloro(methoxo)tin by electrons, with its polarisability, in the gas", "formula": "CH3Cl3OSn", "ligands": {"OMe": "methoxo"}, "about": "Each species is calculated as one molecule in vacuum, in its lowest form found. Molecules are chosen to fill series, and some have never been made.", "series": ["The ions of MCl3(OMe), in the gas", "The ions of Sn(OMe)X3, in the gas", "The ions of SnCl3X, in the gas", "The ions of SnClₙ(OMe), in the gas", "The ions of SnCl₄₋ₙ(OMe)ₙ, in the gas"], "method": {"structure": "The lowest form found of the neutral, a singlet, from starts that the learned potential OrbMol-v2 proposed. It was relaxed in ωB97X-D3(BJ), in PySCF.", "cross_section": "The binary-encounter-Bethe (BEB) model of Kim and Rudd (Phys. Rev. A 50, 3954), a formula with no fitted constant, on the binding and kinetic energies of Hartree–Fock orbitals from PySCF 2.15.1. Those are in def2-TZVP. The level with the largest share (94%) of the orbital that ωB97X-D3(BJ)'s ion lacks is moved to ωB97M-V's vertical ionisation energy, as is any that lies above that, and the others keep Hartree–Fock's energies, which are often too deep. The rates depend strongly on those levels, so they're rougher than the peak. It's the total over all the ions that a collision gives, but leaves out excitation followed by autoionisation. Orbitals of like energies are listed together. Atoms beyond Ne have that basis uncontracted, and SBKJC core potentials, after Huo and Kim (Chem. Phys. Lett. 319, 576). Ionisation from those cores is left out.", "on_G₀W₀'s_levels": "The same sum, on ωB97X-D3(BJ)'s orbitals in that basis, with their binding energies from PySCF's G₀W₀ (density-fitted, by analytic continuation), and with no level moved. Each estimates a band of the photoelectron spectrum, without spin–orbit coupling, though beyond about 20 eV a real band often breaks up into satellites. Levels that DFT puts deeper than 40 eV only keep DFT's energies, and are marked so. A level's make-up is Löwdin's, in the free atoms' orbitals.", "dipole_and_polarisability": "ωB97M-V without its VV10 term, in PySCF, with all electrons in x2c-TZVPPall and diffuse functions. The polarisability is the electronic part alone, from the dipole in small static fields."}, "checks_against_measurements": ["On 13 measured peak cross sections of main-group molecules (etchants, CO2 and halides of Si, Ga, Ge and Sn), BEB on Hartree–Fock's levels is off by a mean of 1.54 Å² (20.6%), and it misses the limits that were set beforehand (20% in values, 50% in their differences, and 85% of those with the right sign). Its mean signed error is -9.8%, and its largest is 3.71 Å². Its differences between related molecules are 38% off, and 10 of the 11 that are clearly not zero have the right sign. On those 13, BEB on G₀W₀'s levels is off by 22.7%, and misses the limits too. On 7 more (alcohols, oxides of nitrogen and C2H2), which are too few to judge, the two are off by 12.5% and 20.6%, or 16.1% and 19.5% with a rough value for SiMe4.", "The rates, and the cross sections away from the peak, aren't checked.", "On 240 measured photoelectron bands up to 20 eV, of 50 small closed-shell molecules with no metal (matched in order), G₀W₀ is off by a mean of 0.24 eV (1.6%) and at most 1.0 eV, which passes the limit of 3% that was set beforehand. On 58 measured first bands of closed shells, many with heavy atoms, G₀W₀ is off by a mean of 0.15 eV (1.3%) and at most 0.5 eV, which passes the limit of 3% that was set beforehand. Radicals' aren't checked.", "On 16 measured polarisabilities (of hydrides, halides, three metallocenes and OsO4), ωB97M-V is off by a mean of 0.31 Å³ (3.6%), which passes the limit of 6% that was set beforehand, as do its trends. It had no case like this one, so this counts as unchecked."], "vertical_ionisation_energy_eV": {"ωB97M-V": 10.85, "PBE0-D3(BJ)": 10.69, "r²SCAN-D4": 10.45, "B2GP-PLYP-D3(BJ)": 10.96, "CCSD(T)": 11.02}, "Hartree–Fock_orbitals_[binding_eV,kinetic_eV,electrons]": [[12.8, 50.7, 2, "moved to the ionisation energy"], [12.9, 43.0, 2], [13.1, 24.1, 6], [13.4, 22.8, 4], [13.9, 27.7, 2], [14.9, 22.0, 4], [16.6, 39.3, 2], [17.1, 30.9, 2], [17.5, 34.4, 2], [19.2, 28.5, 2], [25.4, 41.4, 2], [29.8, 14.6, 4], [30.5, 13.5, 2], [36.6, 68.8, 2], [307.2, 436.0, 2], [559.9, 794.5, 2]], "BEB_cross_section_Å²": {"12 eV": 0.0934, "15 eV": 1.26, "20 eV": 4.94, "30 eV": 10.3, "50 eV": 14.8, "70 eV": 15.8, "100 eV": 15.4, "200 eV": 12.2, "500 eV": 7.1, "1000 eV": 4.29}, "its_peak": {"eV": 75, "Å²": 15.8}, "BEB_rate_coefficient_for_Maxwellian_electrons_m³_per_s": {"kT = 2 eV": {"value": 1.8e-16, "with_the_methods'_highest_and_lowest_ionisation_energies": [1.7e-16, 1.9e-16]}, "kT = 3 eV": {"value": 2e-15, "with_the_methods'_highest_and_lowest_ionisation_energies": [2e-15, 2.1e-15]}, "kT = 5 eV": {"value": 1.6e-14, "with_the_methods'_highest_and_lowest_ionisation_energies": [1.6e-14, 1.7e-14]}, "kT = 10 eV": {"value": 9.9e-14, "with_the_methods'_highest_and_lowest_ionisation_energies": [9.9e-14, 1e-13]}}, "on_G₀W₀'s_levels": {"G₀W₀_levels_[binding_eV,kinetic_eV,electrons,make-up]": [[11.3, 54.7, 2, "71% O 2p"], [11.8, 48.3, 2, "55% O 2p, 20% Cl 3p"], [12.3, 24.0, 6, "99% Cl 3p"], [12.7, 22.9, 4, "99% Cl 3p"], [13.0, 26.4, 2, "77% Cl 3p"], [14.1, 22.5, 4, "76% Cl 3p"], [15.4, 42.8, 2, "43% O 2p"], [16.0, 28.0, 2, "35% C 2p, 21% Cl 3p"], [16.1, 32.0, 2, "46% C 2p, 23% O 2p"], [17.8, 26.4, 2, "29% Cl 3p, 23% Sn 5s"], [22.7, 42.9, 2, "37% C 2s, 31% H 1s"], [25.3, 14.7, 4, "88% Cl 3s"], [26.0, 13.7, 2, "81% Cl 3s"], [31.0, 68.4, 2, "65% O 2s"], [281.2, 435.6, 2, "99% C 1s", "DFT's"], [523.5, 793.9, 2, "100% O 1s", "DFT's"]], "BEB_cross_section_Å²": {"12 eV": 0.0636, "15 eV": 1.94, "20 eV": 6.18, "30 eV": 12.1, "50 eV": 16.8, "70 eV": 17.7, "100 eV": 17.1, "200 eV": 13.4, "500 eV": 7.74, "1000 eV": 4.66}, "its_peak": {"eV": 72, "Å²": 17.7}, "BEB_rate_coefficient_for_Maxwellian_electrons_m³_per_s": {"kT = 2 eV": 2.5e-16, "kT = 3 eV": 2.7e-15, "kT = 5 eV": 2.1e-14, "kT = 10 eV": 1.2e-13}, "agreement": "Its first level, at 11.30 eV, is 4% above ωB97M-V's vertical ionisation energy. Its peak is 12% above that on Hartree–Fock's levels, and its rate at kT = 3 eV is 33% above theirs."}, "in_ωB97M-V": {"dipole_moment_D": 1.47, "mean_polarisability_Å³": 14.1}, "atoms_in_ωB97X-D3(BJ)_Å": "Sn 0.000 0.000 0.000; Cl 1.578 1.070 -1.261; Cl -1.603 -0.826 -1.404; Cl -0.919 1.431 1.504; C 1.430 -2.493 0.237; O 0.814 -1.443 0.979; H 2.256 -2.120 -0.380; H 1.829 -3.208 0.959; H 0.708 -3.009 -0.406", "run_times": ["ωB97X-D3(BJ) relaxations of a neutral species, with its vibrations, and its single points in four functionals and with spin–orbit coupling, and its ions at that structure, its Hartree–Fock orbitals and its dipole in small fields, in PySCF (9 atoms): 598 s on 8 vCPUs (Intel Xeon).", "ωB97X-D3(BJ) single points of a neutral and its cation, with the neutral's Hartree–Fock orbitals and G0W0 levels, in PySCF (9 atoms): 115 s on 4 vCPUs (Intel Xeon)."]}